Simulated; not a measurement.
{"formula": "La2FeInO6", "space_group": "P2_1/c", "property": "Bader charges", "method": {"name": "r²SCAN+U (U = 2.5 eV on Fe), with Bader's analysis of the density", "program": "our DFT code", "known_error": "In our tests on over 100 crystals, our DFT code's and VASP's mean charges of an element differed by 0.01 e in the median, and by about 0.3 e at most, in perchlorates, where our DFT code's match a calculation with all the electrons."}, "notes": ["A Bader charge is not an oxidation state: in a salt it's usually smaller, and in an alloy it also counts how the atoms share the space.", "Our own script averages the atoms' charges, and gives any maximum of the density on a bond between two like atoms of a non-metal or metalloid to those atoms.", "The remaining notes are on the crystal's structure and ground state.", "In our tests on oxides, the gap in r²SCAN with a U missed measured ones by 0.5 eV on average, and was about as often too wide as too narrow.", "r²SCAN+U can choose the wrong magnetic order, or give one to a crystal that really has none."], "values": {"mean_charges_e": {"La": 2.15, "Fe": 1.92, "In": 1.92, "O": -1.36}, "mean_basin_volumes_Å3": {"La": 17.9, "Fe": 7.5, "In": 11.1, "O": 12.9}}, "structure": {"cell": {"a": 5.649, "b": 5.79, "c": 9.871, "beta": 125.18}, "sites": [["La", "4e", 0.2622, 0.0473, 0.7501], ["Fe", "2a", 0, 0, 0], ["In", "2d", 0.5, 0, 0.5], ["O", "4e", 0.1445, 0.0318, 0.2417], ["O", "4e", 0.2483, 0.7113, 0.0533], ["O", "4e", 0.339, 0.1964, 0.0504]], "relaxed_in": "r²SCAN+U (U = 2.5 eV on Fe)", "starting_structure": "a guess, made by putting other elements into a known structure and scaling its cell"}, "ground_state": {"method": "r²SCAN+U", "program": "our DFT code", "energy_above_hull_meV_per_atom": 24, "magnetic_order": "antiferromagnetic"}, "run_times": {"this_property": ["Our DFT code, r²SCAN+U single point with Bader charges (40 atoms, 96 k-points, spin-polarised): 3.0 min on 16 vCPUs (AMD EPYC)."]}}